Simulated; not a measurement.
{"formula": "CsNa(NH2)2", "space_group": "P3_221", "property": "electric field gradients and quadrupole couplings", "method": {"name": "r²SCAN", "program": "dft", "known_error": "In our tests on 74 crystals, 83 quadrupole couplings of various elements lay typically 10% from the measured ones, and within 25% four times in five, though small ones can be far off."}, "notes": ["The gradients are for atoms at rest. Vzz is the tensor's principal value of largest size. A coupling is the size of eQVzz/h, for the isotope's tabulated quadrupole moment Q (Stone, IAEA, INDC(NDS)-0833, 2021). A site's number counts its element's sites in the structure's order.", "Our tests had no ²H, and no ¹⁴N in a molecule. Where water or a CH₃, NH₃ or NH₄ group turns, a measured coupling is an average, and can be far smaller.", "The remaining notes are on the crystal's structure and ground state.", "The gap in r²SCAN is typically 20 to 30% too narrow, by our tests."], "caution": "The crystal's structure or ground state is in some doubt; see the notes after the results.", "values": {"sites": {"Cs": {"Vzz_1e21_V_per_m2": 7.63, "asymmetry": 0.57, "isotope": "133Cs", "quadrupole_coupling_size_MHz": 0.633, "highest_NQR_line_MHz": 0.131}, "Na": {"Vzz_1e21_V_per_m2": 1.49, "asymmetry": 0.32, "Vzz_axis": "at 64° to its shortest bond (to N)", "isotope": "23Na", "quadrupole_coupling_size_MHz": 3.75, "highest_NQR_line_MHz": 1.9}, "N": {"Vzz_1e21_V_per_m2": -7.48, "asymmetry": 0.8, "isotope": "14N", "quadrupole_coupling_size_MHz": 3.7, "highest_NQR_line_MHz": 3.51}, "H1": {"Vzz_1e21_V_per_m2": 3.89, "asymmetry": 0.13, "isotope": "2H", "quadrupole_coupling_size_MHz": 0.269, "highest_NQR_line_MHz": 0.21}, "H2": {"Vzz_1e21_V_per_m2": 3.88, "asymmetry": 0.13, "isotope": "2H", "quadrupole_coupling_size_MHz": 0.268, "highest_NQR_line_MHz": 0.21}}}, "structure": {"cell": {"a": 6.57, "c": 9.156}, "sites": [["Cs", "3a", 0.4813, 0, "2/3"], ["Na", "3b", 0.9725, 0, "1/6"], ["N", "6c", 0.1006, 0.7853, 0.0273], ["H", "6c", 0.0801, 0.6425, 0.9704], ["H", "6c", 0.1364, 0.4084, 0.727]], "relaxed_in": "r²SCAN", "starting_structure": "a guess, made by putting other elements into another crystal's structure, and relaxing or resizing it with learned potentials"}, "ground_state": {"method": "r²SCAN", "program": "dft", "energy_above_hull_meV_per_atom": 0, "magnetic_order": "none"}, "notes_on_the_results": {"notes": ["The remaining notes are on the crystal's structure and ground state.", "The crystal's relaxation moved far from the starting structure."]}, "run_times": {"this_property": ["r²SCAN single point with electric field gradients (24 atoms, 144 k-points): 25 s on 4 vCPUs (Intel Xeon)."]}}